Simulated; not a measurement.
{"material": "amorphous TeO₂", "defect": "interstitial K", "method": "These results are calculated by density functional theory, in the hybrid HSE06 unless a key names another functional. The film is modelled by 6 periodic cells, with no surface, which were chosen from 8 for a low energy and a wide gap. First the learned potential PET-MAD-S 1.6 quenched them from the melt at about 50 K/ps, with springs to keep hot anions from pairing. r²SCAN then aged each by keeping whichever of over 100 local disturbances lowered it, and r²SCAN+rVV10 relaxed it to zero stress. Plain r²SCAN then relaxed its atoms once more. Each site is a random hollow of a cell. The film only relaxes about the defect, and isn't melted or annealed with it, so an impurity that was there during growth may be bonded otherwise. The search can move the defect by a bond or more, and to another place at each charge. Our plane-wave PAW DFT code relaxed each charge at fixed volume and spin, first in r²SCAN (500 eV) from distorted starts and from the neighbouring charges' structures, and then in HSE06 (450 eV) from the best of those, at Γ. Spin–orbit coupling and zero-point motion are left out. Charged cells have Kumagai and Oba's correction, and vertical levels that of Gake et al., both in our own code, with the film's dielectric constants from perturbation theory in r²SCAN, at Γ in one to three of its cells.", "known_error": "In our tests, mostly on vacancies, H and main-group guests in oxides and nitrides, a site's thermodynamic level in HSE06 moved by 0.05 eV in VASP at the same structures (root mean square), by 0.2 in a cell four times as large, and by 0.2 with 60% more starts, which moved a mean of six sites by 0.1. Most hardly moved, and a few by 1 eV or more. Those starts moved HSE06's vertical levels by 0.4 eV, and formation energies in both HSE06 and r²SCAN by 0.2, apart from two sites in Si₃N₄. Where we compared them, HSE06's gaps of such cells lay from about 1.5 eV under measured ones (SiO₂ and AlN) to about 1 over (Nb₂O₅), so whether a level near an edge is in a real film's gap isn't settled.", "check_against_measurements": "In HSE06, eleven vertical levels in amorphous oxides were 0.9 eV from measured absorption, photoemission and detrapping energies (root mean square), which misses our bar of 0.6, though an absorption also has the attraction that these leave out. The error in a change was 1.2 eV, against 2.1 for predicting none. HSE06's thermodynamic levels in two silicate glasses failed against redox potentials in melts: under 80% of pairs were in order, and changes were worse than predicting none. A melt compensates each charge and these cells don't, and the errors follow the defect's charge, by about 1 eV for each unit.", "definitions": "A level is the Fermi level at which two relaxed charges are equal in energy, whatever barrier lies between them. A vertical level keeps the atoms of its first charge, and has no attraction between electron and hole. Each method's edges are its own highest filled and lowest empty levels of the same cell with nothing added. They can be tail states, and they and the film's own traps can lie on the miscoordinated atoms that a fast quench leaves. U is the level at which a charge gains an electron less that at which it loses one. It is given only at sites where every carrier is on or beside the defect, and the spin on the K changes in both steps with no bond between anions made or broken, so its mean needn't be the difference of the mean levels. A carrier counts as spread if under about half of it lies in a sphere of 15 atoms' volume. So small a cell can't hold a shallow, hydrogen-like state. A state with no unpaired electron is spin-restricted. Each method has its own state of each charge, which is the lowest that it found, except that one with a spread carrier has to be 0.7 eV lower to count, and one with a carrier trapped elsewhere 0.5 eV. Charges that weren't tried can be lower, as the film itself can trap further carriers. A bond is any contact within 0.45 Å of the covalent radii's sum that no third atom bridges at over 80°. Formation energies have the Fermi level at the method's own valence edge, and exchange atoms with bcc K. They leave out what the glass itself gained, where undoing the defect shows a gain. If the K held all the change, its formal valence would be the charge. An atom's spin or share is that in its Voronoi cell.", "charges_tried": ["+1", "0"], "site": "3 of 6", "place_angstrom": [4.12, 4.54, 9.33], "the_host_cells_atoms_by_number_of_bonds_in_r2scan": {"O": {"1": 4, "2": 59, "3": 5}, "Te": {"3": 6, "4": 21, "5": 7}}, "structure_before_relaxing_made_from_the_r2scan_host": {"lattice_angstrom": [[11.689, 0.413, 0.108], [0.408, 12.159, -0.186], [0.103, -0.189, 11.283]], "positions_angstrom": {"O1": [3.26, 4.94, 6.33], "O2": [4.18, 8.96, 10.59], "O3": [10.74, 4.18, 10.02], "O4": [5.55, 7.62, 1.23], "O5": [5.64, 3.93, 7.05], "O6": [0.35, 11.66, 9.03], "O7": [6.47, 4.13, 11.32], "O8": [8.82, 3.0, 3.57], "O9": [9.01, 12.42, 3.95], "O10": [1.46, 7.11, 0.15], "O11": [7.77, 5.45, 6.95], "O12": [10.88, 8.06, 4.29], "O13": [7.81, 9.71, 9.44], "O14": [1.95, 4.43, 10.61], "O15": [10.85, 7.01, 6.99], "O16": [8.89, 3.19, 0.95], "O17": [8.99, 0.51, 8.38], "O18": [0.44, 1.87, 5.2], "O19": [8.43, 5.95, 0.67], "O20": [6.99, 1.53, 10.5], "O21": [9.34, 10.75, 6.12], "O22": [8.94, 6.04, 4.64], "O23": [3.32, 7.07, 8.17], "O24": [5.22, 1.36, 7.02], "O25": [9.99, 0.0, 0.33], "O26": [1.69, 9.09, 3.88], "O27": [10.62, 7.76, 0.66], "O28": [4.15, 11.23, 5.41], "O29": [8.18, 9.56, 4.22], "O30": [6.61, 2.47, 1.99], "O31": [1.73, 1.72, 9.94], "O32": [3.09, 8.32, 1.69], "O33": [6.19, 5.41, 9.15], "O34": [1.6, 1.04, 2.68], "O35": [4.72, 3.92, 3.41], "O36": [8.31, 3.49, 9.14], "O37": [-0.43, -0.4, 6.59], "O38": [5.25, 12.32, 0.53], "O39": [4.53, 6.67, 3.9], "O40": [9.64, 10.31, 2.04], "O41": [8.12, 8.68, 0.53], "O42": [9.12, 7.38, 9.28], "O43": [6.41, 10.2, 6.38], "O44": [9.87, 3.98, 5.93], "O45": [3.16, 2.78, 8.02], "O46": [11.67, 6.57, 9.51], "O47": [6.04, 2.11, 4.54], "O48": [1.32, 6.47, 2.78], "O49": [2.12, 3.72, 2.27], "O50": [3.59, 11.19, 2.5], "O51": [4.33, 10.13, 8.07], "O52": [3.75, 5.55, 1.47], "O53": [4.48, 1.19, 9.74], "O54": [6.17, 12.07, 3.06], "O55": [6.7, 7.77, 7.94], "O56": [3.46, 1.34, 4.48], "O57": [1.02, 9.96, -0.29], "O58": [2.28, 9.59, 6.5], "O59": [5.37, 9.34, 3.53], "O60": [10.89, 2.61, 7.91], "O61": [13.44, 7.4, 5.84], "O62": [10.43, 5.86, 2.52], "O63": [10.73, 1.4, 2.59], "O64": [6.58, 7.69, 5.28], "O65": [7.82, 2.35, 6.4], "O66": [0.48, 2.58, 0.81], "O67": [7.73, 11.53, 0.38], "O68": [3.0, 11.38, 9.91], "Te69": [7.51, 4.32, 1.57], "Te70": [2.09, 5.96, 7.38], "Te71": [4.98, 1.97, 2.93], "Te72": [4.38, 9.57, 6.23], "Te73": [6.7, 0.92, 5.91], "Te74": [9.26, 10.42, 0.15], "Te75": [0.16, 5.71, -0.1], "Te76": [0.6, 11.78, -0.38], "Te77": [10.84, 6.19, 4.36], "Te78": [8.11, 4.29, 5.34], "Te79": [9.74, 10.68, 4.1], "Te80": [10.57, 11.31, 7.82], "Te81": [9.13, 7.36, 1.74], "Te82": [5.95, 5.99, 7.35], "Te83": [7.79, 8.96, 6.11], "Te84": [2.77, 12.04, 4.05], "Te85": [2.89, 9.55, 9.37], "Te86": [10.13, 6.02, 8.36], "Te87": [2.26, 3.03, 0.23], "Te88": [6.46, 3.32, 9.58], "Te89": [9.98, 2.54, 9.64], "Te90": [4.12, 3.04, 6.4], "Te91": [8.81, 1.54, 2.38], "Te92": [10.5, 1.92, 6.14], "Te93": [3.95, 7.2, 0.35], "Te94": [7.35, 7.98, 9.83], "Te95": [6.05, 7.59, 3.32], "Te96": [1.2, 8.15, 1.98], "Te97": [6.43, 12.06, 10.26], "Te98": [5.39, 10.77, 1.97], "Te99": [0.35, 2.43, 2.8], "Te100": [0.9, 8.7, 5.53], "Te101": [2.93, 0.85, 8.75], "Te102": [3.2, 5.15, 3.25], "K103": [4.12, 4.54, 9.33]}}, "gap_in_hse06_ev": 3.94, "gap_in_r2scan_ev": 3.1, "levels": [{"charges": "+1/0", "above_valence_edge_in_hse06_ev": 2.83, "below_conduction_edge_in_hse06_ev": 1.12, "above_valence_edge_in_r2scan_ev": 2.31, "notes_on_hse06": ["Here the spin changes on the atoms beside the K, and hardly on the K itself."]}], "vertical_levels": [{"from_charge": "0", "to_charge": "+1", "above_valence_edge_in_hse06_ev": 0.15, "below_conduction_edge_in_hse06_ev": 3.79}], "states_in_hse06": [{"charge": "+1", "unpaired_electrons": 0, "lowest_of_the_charges_tried_at_fermi_levels": "below 2.83 eV", "formation_energy_in_r2scan_ev": -3.37, "correction_included_in_hse06_ev": 0.19, "bonds_of_the_added_K": "O at 2.67, O at 2.70, O at 2.71, O at 2.74, O at 2.86, O at 2.87, O at 2.94, O at 3.01 Å", "unpaired_electrons_tried_in_either_method": [0], "starts": {"HSE06": 1, "r²SCAN": 11}, "largest_force_ev_per_angstrom": 0.017, "relaxed_positions_of_atoms_that_moved_over_0.15_angstrom": {"O1": [2.13, 4.96, 6.72], "O2": [4.52, 9.12, 10.47], "O3": [11.01, 4.17, 9.72], "O4": [5.61, 7.87, 1.22], "O5": [4.61, 4.24, 7.69], "O6": [0.48, 11.28, 8.96], "O7": [6.84, 3.75, 10.99], "O8": [9.19, 2.67, 3.5], "O11": [7.33, 4.95, 6.98], "O12": [11.02, 8.05, 4.41], "O14": [1.8, 5.23, 9.44], "O15": [11.2, 6.42, 7.23], "O16": [9.05, 2.87, 0.86], "O17": [9.31, 0.51, 8.46], "O18": [-0.15, 1.56, 4.97], "O19": [8.9, 5.7, 0.54], "O20": [7.16, 1.09, 10.24], "O22": [9.14, 6.31, 5.38], "O23": [3.62, 6.99, 8.03], "O24": [4.48, 1.66, 7.05], "O25": [9.83, -0.05, 0.13], "O26": [1.75, 9.32, 3.86], "O27": [10.93, 7.49, 1.15], "O30": [6.8, 2.43, 2.16], "O31": [2.0, 1.84, 10.28], "O32": [3.07, 8.54, 1.48], "O33": [5.93, 5.87, 9.19], "O34": [1.46, 1.38, 3.06], "O35": [5.03, 4.22, 3.31], "O36": [8.69, 3.08, 9.05], "O37": [-0.57, -0.5, 6.48], "O38": [5.35, 12.47, 0.66], "O39": [4.32, 6.76, 3.81], "O41": [8.39, 8.4, 0.49], "O42": [8.89, 7.47, 8.58], "O44": [9.64, 3.8, 6.0], "O45": [2.42, 2.69, 8.03], "O46": [11.0, 6.75, 9.86], "O47": [6.07, 2.38, 4.85], "O48": [1.62, 6.49, 2.68], "O49": [3.16, 3.18, 1.44], "O50": [3.58, 11.51, 2.63], "O51": [4.42, 10.29, 8.02], "O52": [3.89, 5.74, 1.29], "O53": [4.6, 1.24, 9.67], "O54": [6.22, 12.14, 3.26], "O55": [6.37, 8.04, 7.82], "O56": [3.45, 1.51, 4.67], "O57": [0.82, 9.84, -0.1], "O58": [2.37, 9.75, 6.55], "O60": [11.07, 2.45, 7.73], "O61": [13.43, 7.63, 5.89], "O62": [10.24, 5.67, 3.03], "O63": [10.77, 1.06, 2.46], "O65": [7.12, 1.68, 7.35], "O66": [0.47, 2.59, 1.11], "O67": [7.58, 11.24, 0.41], "O68": [3.1, 11.36, 10.08], "Te69": [7.74, 4.16, 1.25], "Te70": [1.76, 6.49, 7.74], "Te71": [5.16, 2.3, 3.09], "Te73": [5.91, 0.92, 6.09], "Te74": [9.19, 10.19, 0.16], "Te75": [0.46, 5.6, -0.43], "Te76": [0.41, 11.6, -0.41], "Te77": [10.98, 6.23, 4.68], "Te78": [8.13, 4.66, 5.35], "Te80": [10.6, 11.15, 7.78], "Te81": [9.23, 7.11, 1.78], "Te82": [5.39, 6.11, 7.47], "Te84": [2.76, 12.23, 4.23], "Te85": [3.14, 9.67, 9.33], "Te86": [9.97, 5.85, 8.49], "Te87": [2.14, 1.71, 1.0], "Te88": [6.85, 2.64, 9.15], "Te89": [10.42, 2.41, 9.54], "Te90": [3.35, 3.4, 6.59], "Te91": [8.81, 1.24, 2.32], "Te92": [10.1, 1.7, 6.25], "Te93": [4.09, 7.51, 0.24], "Te94": [7.28, 7.99, 9.5], "Te96": [1.19, 8.11, 1.78], "Te97": [6.35, 11.79, 10.37], "Te98": [5.36, 10.96, 2.17], "Te99": [-0.28, 2.31, 3.07], "Te100": [1.0, 8.91, 5.47], "Te101": [2.92, 0.94, 8.88], "Te102": [3.32, 5.29, 2.99], "K103": [4.05, 4.05, 10.36]}}, {"charge": "0", "unpaired_electrons": 1, "carriers": "on or beside the defect", "lowest_of_the_charges_tried_at_fermi_levels": "above 2.83 eV", "formation_energy_in_r2scan_ev": -1.07, "bonds_of_the_added_K": "O at 2.55, O at 2.57, O at 2.69, O at 2.77, O at 2.83, O at 3.00, O at 3.00, Te at 3.31 Å", "atoms_with_most_spin": [{"atom": "Te87", "spin": 0.62, "from_the_added_atom_angstrom": 3.3, "bonds": "O at 1.88, O at 2.03, O at 2.13, K at 3.31 Å"}], "unpaired_electrons_tried_in_either_method": [1], "starts": {"HSE06": 1, "r²SCAN": 21}, "largest_force_ev_per_angstrom": 0.041, "relaxed_positions_of_atoms_that_moved_over_0.15_angstrom": {"O1": [2.64, 4.77, 6.52], "O3": [11.19, 4.21, 9.71], "O5": [5.24, 3.97, 7.29], "O6": [0.7, 11.44, 9.05], "O7": [6.8, 3.67, 10.94], "O8": [9.09, 2.88, 3.76], "O10": [1.53, 7.22, -0.02], "O12": [10.85, 8.02, 4.09], "O13": [7.64, 9.84, 9.32], "O14": [2.04, 5.18, 9.43], "O15": [10.67, 6.91, 6.88], "O16": [9.01, 3.11, 1.04], "O17": [9.57, 0.63, 8.43], "O18": [0.19, 1.72, 4.99], "O19": [8.63, 5.87, 0.3], "O20": [7.21, 0.99, 10.05], "O21": [9.52, 10.9, 6.18], "O22": [9.13, 5.89, 4.5], "O23": [3.56, 7.09, 7.85], "O24": [4.78, 1.23, 7.02], "O25": [10.05, -0.08, 0.2], "O26": [1.57, 9.23, 3.76], "O27": [10.73, 7.86, 0.73], "O29": [8.14, 9.7, 4.32], "O30": [6.74, 2.56, 2.3], "O31": [1.81, 1.62, 10.16], "O33": [6.1, 5.78, 9.03], "O35": [4.79, 4.01, 3.62], "O36": [8.86, 3.1, 9.09], "O37": [-0.22, -0.41, 6.51], "O38": [5.36, 12.52, 0.68], "O39": [4.7, 6.7, 3.82], "O41": [8.16, 8.59, 0.34], "O42": [8.89, 7.6, 8.93], "O44": [9.75, 3.82, 6.18], "O45": [2.94, 2.67, 8.13], "O46": [11.31, 6.83, 9.49], "O47": [6.02, 2.16, 4.82], "O48": [1.1, 6.43, 2.61], "O49": [2.29, 3.63, 2.51], "O54": [6.14, 12.15, 3.23], "O55": [6.53, 7.95, 7.73], "O57": [1.19, 9.96, -0.17], "O60": [11.36, 2.52, 7.74], "O61": [13.39, 7.42, 5.62], "O62": [10.39, 5.75, 2.29], "O63": [10.67, 1.27, 2.55], "O65": [7.4, 1.73, 7.19], "O68": [3.24, 11.33, 10.1], "Te69": [7.62, 4.37, 1.16], "Te70": [1.97, 6.25, 7.47], "Te71": [5.08, 2.07, 3.12], "Te72": [4.2, 9.52, 6.26], "Te73": [6.27, 0.69, 6.05], "Te75": [0.52, 5.6, -0.65], "Te77": [11.12, 6.2, 3.97], "Te78": [8.26, 4.42, 5.24], "Te80": [10.83, 11.25, 7.72], "Te81": [9.19, 7.27, 1.53], "Te82": [5.84, 6.05, 7.25], "Te83": [7.67, 9.01, 6.21], "Te86": [9.93, 6.1, 8.31], "Te87": [2.34, 2.63, 0.74], "Te88": [7.06, 2.58, 9.01], "Te89": [10.65, 2.46, 9.52], "Te90": [3.78, 3.11, 6.51], "Te92": [10.42, 1.8, 6.22], "Te94": [7.19, 8.09, 9.63], "Te95": [6.14, 7.7, 3.28], "Te96": [1.04, 8.1, 1.71], "Te97": [6.26, 11.83, 10.35], "Te98": [5.4, 10.87, 2.11], "Te99": [0.09, 2.3, 2.96], "Te100": [0.85, 8.67, 5.35], "K103": [4.35, 4.19, 9.97]}}]}